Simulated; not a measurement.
{"formula": "CaLaGe", "space_group": "P-62m", "property": "orbital make-up of the electronic states", "method": {"name": "r²SCAN, with Löwdin's projections of the states", "program": "our DFT code", "known_error": "In our tests on 61 crystals, our DFT code and VASP agreed within 0.05 eV on a centre and 1 point on a share nine times in ten, but another choice of orbitals often changes a share by 10 to 60% of itself, and typically moves a centre by 0.1 eV, or by 0.3 for an early metal's d and 0.7 for a metal's p."}, "notes": ["Our DFT code projects the states on free atoms' orbitals, made orthogonal by Löwdin's method, and our own script averages over energy, so counts and shares are approximate.", "A shell's centre is the mean energy of the middle 80% of its filled states, over all its element's atoms, and its marks are the means around their 10% and 90% points. Its count includes its share of the bonds, so a formally empty shell has one too.", "Energies are from the Fermi level, and states are counted down to −12 eV, or −17 for La 5d, Ge 4s and Ge 4p. A shell may have gaps between its marks, so its centre is a mean and needn't be a level. Weight in a distant band can pull a mark far out, and the centre too.", "Densities of states are of both spins, and are converged to about 5%, except beside narrow peaks and in dips. Those at the Fermi level are averaged over about 0.1 eV, so beside a steep edge they take in its tail.", "The rest of the states lies in shells that aren't named, such as most elements' outer s, or in no orbital, as between the atoms. Most metals' empty p shells aren't projected on, so their neighbours' counts and shares take in part of that weight.", "The empty d shell of Ca is projected on for the shares, and not for the counts.", "The d shells of Ca and La are wide enough to take in part of the neighbours' states, so their weight in the filled states and at the Fermi level can be too high.", "The f shell of La is empty in the free atom, so its count is mixed in from other states, and its weight in the filled states and at the Fermi level depends much on the projection.", "The remaining notes are on the crystal's structure and ground state.", "r²SCAN can give a metal moments that are too large, or that the real one lacks, and can choose the wrong order."], "values": {"filled_shells": {"La 5d": {"electrons_per_atom": 2.3, "centre_eV": -1.37, "lower_mark_eV": -4.9, "upper_mark_eV": -0.2}, "La 4f": {"electrons_per_atom": 0.1, "centre_eV": -1.02, "lower_mark_eV": -3.1, "upper_mark_eV": -0.2}, "Ge 4s": {"electrons_per_atom": 1.5, "centre_eV": -7.79, "lower_mark_eV": -8.2, "upper_mark_eV": -7.1}, "Ge 4p": {"electrons_per_atom": 3.5, "centre_eV": -1.58, "lower_mark_eV": -2.7, "upper_mark_eV": -0.9}}, "states_at_the_fermi_level_per_eV_per_atom": 0.21, "mean_states_per_eV_per_atom_in_ranges_from_the_fermi_level": {"−1.5 to 0 eV": 0.85, "−0.3 to 0 eV": 0.65, "0 to 0.3 eV": 0.16, "0 to 1.5 eV": 0.84}, "shares_at_the_fermi_level_percent": {"La 5d": 47, "Ca 3d": 22, "Ge 4p": 17, "La 4f": 5, "Ge 4s": 1, "the rest": 9}, "states_at_the_fermi_level_per_eV_per_atom_of_its_element": {"Ca 3d": 0.14, "La 5d": 0.3, "La 4f": 0.031, "Ge 4s": 0.006, "Ge 4p": 0.11}}, "structure": {"cell": {"a": 8.139, "c": 4.565}, "sites": [["Ca", "3f", 0.2592, 0, 0], ["La", "3g", 0.6027, 0, 0.5], ["Ge", "1b", 0, 0, 0.5], ["Ge", "2c", "1/3", "2/3", 0]], "relaxed_in": "r²SCAN", "starting_structure": "a calculated one from the Alexandria database"}, "ground_state": {"method": "r²SCAN", "program": "our DFT code", "energy_above_hull_meV_per_atom": 31, "magnetic_order": "ferromagnetic"}, "notes_on_the_results": {"notes": ["Within 1.5 eV of the Fermi level the density of states, per eV and atom and averaged over about 0.1 eV, is highest (1.60) at −1.20 eV. It stays above half of that from −1.78 to −0.93 eV, which reaches beyond those 1.5 eV. Within 1.5 eV of the Fermi level it is lowest (0.14) at +0.10 eV."]}, "run_times": {"this_property": ["Our DFT code, r²SCAN single point with density of states, 2 runs (9 atoms, 200 k-points, 1,500-point k-mesh for the density of states, spin-polarised): 65 to 70 s each on 16 vCPUs (AMD EPYC).", "Of these, the runs added for the analysis of the shells (methods run: r²SCAN) used 17 vCPU-minutes.", "Of these, the runs added for the analysis of the Fermi level (methods run: r²SCAN) used 19 vCPU-minutes.", "A calculation may also rest on runs that weren't added for it."]}}